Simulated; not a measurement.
{"formula": "AgSnF6", "space_group": "P-1", "property": "lattice thermal conductivity", "of": {"temperature_K": 300}, "method": {"name": "the phonons' Boltzmann equation with three-phonon, four-phonon and isotope scattering but none by spins, and wave-like tunnelling between branches, on forces from r²SCAN", "program": "The DFT code, phono3py 4.13 and FourPhonon 1.3, with our own scripts for the force constants", "known_error": "In our test of r²SCAN near 300 K on 7 crystals with such strongly damped phonons, it was typically a factor of 1.4 from the measured value, and mostly too low. None of those was a metal or a magnet, or held hydrogen."}, "notes": ["The conductivity is a mean over directions, for the perfect lattice as it is at 0 K, whether or not that survives to this temperature.", "The force constants were fitted to the forces in 86 randomly displaced supercells, with Born charges found by perturbation theory with PBEsol+U, on the crystal as relaxed in that, with a U of 5 eV on Ag.", "The forces are those of the antiferromagnetic state that was calculated, at 0 K. Heat that the spins carry is left out, and so is their scattering of phonons. That scattering would lower the lattice's part, above all where the spins are disordered. In our test at 300 K, MnF₂, MnO and MnTe, and NiO and Fe₂O₃ with a U, came out at 0.7 to 1.4 times their measured conductivities, but Cr₂O₃ at 3.4 times.", "The strongest bonds set the cubic forces' share, which says little of a loosely held atom.", "The carriers' medians are weighted by the heat that each mode carries, and that of the free path needn't be the product of the other two. These medians follow whichever modes still carry the heat, so more scattering can raise them.", "The carriers' speed along a direction is only its part that way, and the figures that name no direction are of the mean.", "Branches are counted from the lowest at each wavevector.", "The phonons' mesh has 1,331 wavevectors, and a listed mode's share of the heat is that of all its equivalent wavevectors together. The modes nearest Γ also stand for the longer waves that the mesh misses, so their shares, and those of the lowest frequencies, depend on the mesh. The four-phonon rates are sampled at random, so the lifetime and share of a mode that is scattered mostly that way can be far off.", "Tunnelling between branches is in the conductivity, and is left out of the shares of the heat and of the medians.", "The grains' walls are taken to scatter every phonon. The values by axis within one grain have the bulk crystal's tunnelling.", "An element's sites are numbered in the order in which the structure lists them.", "The heat capacity and the diffusivity too are the vibrations' alone.", "Wavevectors q are in the reciprocal axes of the conventional cell.", "The values leave out spin–orbit coupling.", "The remaining notes are on the crystal's structure and ground state.", "r²SCAN can choose the wrong magnetic order, or give one to a crystal that really has none."], "caution": "Some of these results are doubtful; see the notes after them.", "structure": {"cell": {"a": 5.149, "b": 5.178, "c": 5.634, "alpha": 65.56, "beta": 88.92, "gamma": 60.87}, "sites": [["Ag", "1a", 0, 0, 0], ["Sn", "1f", 0.5, 0, 0.5], ["F", "2i", 0.1235, 0.1353, 0.2654], ["F", "2i", 0.2487, 0.1652, 0.7378], ["F", "2i", 0.4368, 0.4367, 0.2791]], "relaxed_in": "r²SCAN", "starting_structure": "a measured one from the Crystallography Open Database"}, "values": {"conductivity_W_per_m_K": 2.6, "conductivity_by_axis_W_per_m_K": {"a": 2.9, "b": 2.1, "c": 3.4}, "principal_conductivities_W_per_m_K": [1.6, 2.8, 3.5], "isotopically_pure_conductivity_W_per_m_K": 2.6, "conductivity_in_100_nm_grains_W_per_m_K": 2.3, "conductivity_by_axis_within_one_100_nm_grain_W_per_m_K": {"a": 2.5, "b": 1.8, "c": 2.9}, "frequency_below_which_heat_is_carried_in_100_nm_grains_cm-1": {"50%": 49, "90%": 241}, "percent_of_heat_by_the_lowest_three_branches_in_100_nm_grains": 74, "lattice_thermal_diffusivity_mm2_per_s": 1.1, "isochoric_heat_capacity_MJ_per_m3_K": 2.43, "heat_carriers": {"median_free_path_nm": 9.5, "median_speed_km_per_s": 2.2, "median_lifetime_ps": 4.1, "percent_of_heat_capacity_that_carries_half_the_heat": 2.3}, "heat_carriers_along_the_best_direction": {"median_speed_km_per_s": 1.9, "median_lifetime_ps": 4.1, "percent_of_heat_capacity_that_carries_half_the_heat": 1.4}, "heat_carriers_along_the_worst_direction": {"median_speed_km_per_s": 1.6, "median_lifetime_ps": 4.2, "percent_of_heat_capacity_that_carries_half_the_heat": 0.84}, "frequency_below_which_heat_is_carried_cm-1": {"50%": 43, "90%": 199}, "percent_of_heat_by_frequency_cm-1": {"0 to 50": 59, "50 to 100": 24, "100 to 150": 5, "150 to 200": 2, "200 to 250": 2, "250 to 300": 1, "300 to 350": 1, "350 to 400": 0, "400 to 450": 1, "over 450": 5}, "percent_of_heat_by_branch": {"1": 29, "2": 29, "3": 20, "4": 3, "5": 2, "6": 1, "7 to 24": 15}, "modes_that_carry_the_most_heat": [{"branch": 2, "at": "q = (0, 1/11, 1/11)", "equivalent_wavevectors": 2, "frequency_cm-1": 16, "speed_km_per_s": 3.4, "lifetime_ps": 30, "percent_of_heat": 1.5}, {"branch": 3, "at": "q = (0, 0, 1/11)", "equivalent_wavevectors": 2, "frequency_cm-1": 22, "speed_km_per_s": 3.8, "lifetime_ps": 26, "percent_of_heat": 1.4}, {"branch": 3, "at": "q = (0, 1/11, 1/11)", "equivalent_wavevectors": 2, "frequency_cm-1": 20, "speed_km_per_s": 3.7, "lifetime_ps": 22, "percent_of_heat": 1.3}, {"branch": 1, "at": "q = (1/11, 0, 0)", "equivalent_wavevectors": 2, "frequency_cm-1": 15, "speed_km_per_s": 3.0, "lifetime_ps": 32, "percent_of_heat": 1.3}, {"branch": 2, "at": "q = (0, 0, 1/11)", "equivalent_wavevectors": 2, "frequency_cm-1": 16, "speed_km_per_s": 3.1, "lifetime_ps": 28, "percent_of_heat": 1.1}, {"branch": 3, "at": "q = (1/11, 1/11, 0)", "equivalent_wavevectors": 2, "frequency_cm-1": 19, "speed_km_per_s": 3.0, "lifetime_ps": 23, "percent_of_heat": 0.9}, {"branch": 1, "at": "q = (0, 1/11, 1/11)", "equivalent_wavevectors": 2, "frequency_cm-1": 14, "speed_km_per_s": 3.0, "lifetime_ps": 22, "percent_of_heat": 0.9}, {"branch": 3, "at": "q = (1/11, 0, 0)", "equivalent_wavevectors": 2, "frequency_cm-1": 18, "speed_km_per_s": 2.9, "lifetime_ps": 24, "percent_of_heat": 0.9}], "heat_capacity_weighted_anharmonic_linewidth_percent_of_frequency": 4.9, "cubic_forces_at_classical_thermal_displacements_percent_of_harmonic": 21, "four_phonon_percent_of_heat_carrying_phonons_scattering": 23, "tunnelling_percent_of_conductivity": 12}, "ground_state": {"method": "r²SCAN", "program": "dft", "energy_above_hull_meV_per_atom": 0, "magnetic_order": "antiferromagnetic"}, "notes_on_the_results": {"notes": ["The direction of the lowest principal value lies 9° from the normal to a and c.", "The conductivity would be 29% higher without four-phonon scattering, and 1% lower in the relaxation-time approximation.", "Our own correction for the longest sound waves, which phono3py's mesh samples poorly, gives 8% of the conductivity.", "Tunnelling isn't calculated again for the mean values without four-phonon scattering, with one isotope of each element and in grains, but is held at 0.32 W/(m K).", "By the fitted force constants, the lowest optical mode at Γ is 92 cm⁻¹, with 100% of its kinetic energy on F (44% on F1 and 34% on F2); and the lowest mode of the waves that double the cell, at q = (0, 1/2, 0), is 31 cm⁻¹, moving the atoms mostly along a, with 36% of its kinetic energy on Sn, 35% on Ag and 29% on F (12% on F1 and 10% on F2). Under 40 cm⁻¹ the fit can be off by tens of cm⁻¹, and can hide a weak instability.", "At 300 K its phonons are strongly damped. Heat then also shifts their frequencies, which is left out, and can change the value by a third or more.", "A separate calculation of its harmonic spectrum, by frozen waves, found no imaginary mode at its own wavevectors.", "The remaining notes are on the crystal's structure and ground state.", "Without a U, the gap in r²SCAN of a compound with moments on an open d shell can be several times too narrow."]}, "run_times": {"this_property": ["Drawing of randomly displaced supercells: 1 s on 4 vCPUs (AMD EPYC).", "r²SCAN single point, 51 runs (spin-polarised): from 32 s (48 atoms, 2×2×2 k-mesh) to 8.9 min (80 atoms, 8 k-points) on 4 vCPUs, summing to 1.7 h.", "r²SCAN single point, 25 runs (spin-polarised): from 11 s (48 atoms, 2×2×2 k-mesh) to 40 s (80 atoms, 12 k-points) on 16 vCPUs, summing to 10 min.", "r²SCAN single point, 14 runs (spin-polarised): from 3 s (64 atoms, 2×2×2 k-mesh) to 4 s (80 atoms, 12 k-points) on one H100 GPU, summing to 50 s.", "PBEsol+U single point, 5 runs (16 atoms, spin-polarised): from 8 s (24 k-points, light settings) to 30 s (168 k-points) on 4 vCPUs (Intel Xeon 6975P-C), summing to 83 s.", "PBEsol+U search for the lowest filling of the orbitals, 2 runs (16 atoms, 12 k-points, spin-polarised, light settings): 5 to 19 s each on 4 vCPUs.", "PBEsol+U relaxation (16 atoms, 48 k-points, spin-polarised, 7 steps): 1.9 min on 4 vCPUs (AMD EPYC 7571).", "PBEsol+U single point with band energies, 2 runs (16 atoms, 168 k-points, spin-polarised): 72 s (bands at 146 k-points) and 1.8 min (bands at 75 k-points) on 4 vCPUs (Intel Xeon).", "PBEsol+U DFPT permittivity and Born charges with their ground state (16 atoms, 75 k-points, 144-point k-mesh for the field's response in a reduced basis, spin-polarised): 2.9 min on 16 vCPUs (AMD EPYC).", "phono3py and FourPhonon, phonon Boltzmann transport with three-phonon scattering and randomly sampled four-phonon processes, after a fit of force constants to given forces (8 atoms, 1,331 three-phonon q-points): 9.8 min on 16 vCPUs (AMD EPYC).", "Together these used 13 vCPU-hours and 50 s of an H100."]}}